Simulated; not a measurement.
{"formula": "RbH", "space_group": "Fm-3m", "property": "relaxed structure and formation energy", "method": {"name": "r²SCAN+rVV10", "program": "dft", "known_error": "On compounds with a large volume per atom in our tests, it missed measured formation enthalpies by 0.06 eV per atom and volumes by 1.7% on average. Its competing phases and elements may have used one too. Put on one zero, their energies agreed within 0.13 meV per atom in nine of ten, but about one magnetic run in fifty ended in another state."}, "notes": ["A learned potential took the relaxation's first steps, and DFT finished it. No distortion of lower symmetry was looked for, except any that an order of spins or orbitals brings, so the crystal may be unstable against one.", "The hull is built from a list of measured and predicted phases of these elements, in the same method. Most of those were relaxed by a learned potential and then loosely by DFT, which in a few left the potential's cell as it was.", "The formation energy leaves out zero-point energy, which matters with so much hydrogen.", "The formation energy is relative to bcc Rb and H₂ molecules.", "The gap in r²SCAN+rVV10 is typically 20 to 30% too narrow, by our tests."], "caution": "Some of these results are doubtful; see the notes after them.", "structure": {"cell": {"a": 5.948}, "sites": [["Rb", "4a", 0, 0, 0], ["H", "4b", 0.5, 0.5, 0.5]], "relaxed_in": "r²SCAN+rVV10", "before_relaxation": {"source": "a measured one, of the deuterated compound, from the Crystallography Open Database", "space_group": "Fm-3m", "cell": {"a": 6.026}, "sites": [["Rb", "4a", 0, 0, 0], ["H", "4b", 0.5, 0.5, 0.5]]}}, "values": {"formation_energy_eV_per_atom": -0.279, "energy_above_hull_meV_per_atom": 0, "cohesive_energy_eV_per_atom": 1.86, "band_gap_eV": 3.24, "gap_is_direct": true, "least_direct_gap_eV": 3.24, "density_g_per_cm3": 2.73, "volume_Å3_per_atom": 26.3, "magnetic_order": "none", "dimensions_of_bonding": 3, "is_polar": false, "nearest_neighbours_Å": {"Rb–H": 2.97}, "neighbours": {"Rb": "6 H at 2.97 Å [RbH₆ octahedron]", "H": "6 Rb at 2.97 Å"}, "lowest_mixture_of_other_formulas": [{"formula": "Rb6H5", "space_group": "C2/m", "share_of_atoms": 0.917, "formation_energy_eV_per_atom": -0.215, "structure_is_from": "Alexandria"}, {"formula": "H2", "space_group": "I4/mmm", "share_of_atoms": 0.083, "formation_energy_eV_per_atom": -0.004, "structure_is_from": "the Materials Project"}], "energy_above_that_mixture_meV_per_atom": -82}, "measured": ["Measured at 298 K: a = 6.026 Å (Fahlquist et al., Journal of the American Chemical Society, 2011; COD 4106785). That crystal had deuterium in place of hydrogen. The relaxed volume is 3.8% smaller.", "The measured enthalpy of formation is −0.271 eV per atom, at 298 K, from a table of recommended values, taken here to be of the form with space group Fm-3m (assessed by Wagman et al., NBS Technical Note 270-8, 1981).", "The measured optical gap is 4.91 eV, at an unstated temperature, by optical transmission, taken here to be of the form with space group Fm-3m (Ghandehari et al., Modern Physics Letters B, 1995).", "The measured bulk modulus is 10 GPa, by high-pressure x-ray diffraction (quoted by Gulebaglan et al., International Journal for Simulation and Multidisciplinary Design Optimization, 2015).", "A measured enthalpy of formation is usually for about 298 K, and from the elements in their standard states. It includes zero-point motion and the heat that the compound and its elements take up from 0 K, which a calculated formation energy leaves out.", "Measured: band gap 4.91 eV (powder, optical transmission).", "Measured: cohesive energy 82.8 kcal/mol (298 K).", "Measured: cohesive energy 1.82 eV per atom.", "Measured: density 2.6 g/cm³ (rock salt, direct determination).", "Measured: density 2.59 g/cm³ (rock salt, X-ray density).", "Measured: formation enthalpy -52.3 kJ/mol (single crystal, 298 K).", "Measured: formation enthalpy -52.3 kJ/mol (powder, tabulated standard enthalpy of formation).", "Measured: volume 27.35 Å³/atom (298 K, diffraction)."], "notes_on_the_results": {"notes": ["Learned potentials relaxed some other structures of this formula and put them higher, and DFT didn't calculate them, so one may still be lower. The nearest is in space group Pm-3m, and is estimated to lie about 35 meV per atom higher.", "The relaxed crystal is itself among the listed phases, one from the Materials Project, and the Materials Project or the COD lists a sample in its space group.", "No moments survive from a start with parallel spins.", "The band gap is direct, at L."]}, "run_times": {"relaxation_and_ground_state": ["r²SCAN+rVV10 single point (2 atoms, 6×6×6 k-mesh, spin-polarised): 5 s on 4 vCPUs (Intel Xeon).", "r²SCAN+rVV10 relaxation, 2 runs (2 atoms): 4 s (9×9×9 k-mesh, 2 steps) and 5 s (6×6×6 k-mesh, 5 steps) on 4 vCPUs (Intel Xeon).", "r²SCAN+rVV10 single point with band energies, 2 runs (2 atoms, 6×6×6 k-mesh): 3 s (bands at 47 k-points) and 3 s (bands at 3 k-points) on 4 vCPUs (Intel Xeon).", "Together these used 80 vCPU-seconds."]}}